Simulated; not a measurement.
{"formula": "AgMnS2", "space_group": "P-1", "property": "altermagnetism and spin splitting", "method": {"name": "r²SCAN", "program": "dft", "known_error": "Its classing of a given order agreed with a second analysis for all 137 antiferromagnets in our tests, so it is as sure as the calculated order and structure."}, "notes": ["The remaining notes are on the crystal's structure and ground state.", "The crystal's structure is within 0.1 Å of space group C2/m.", "r²SCAN can choose the wrong magnetic order, or give one to a crystal that really has none."], "caution": "The crystal's structure or ground state is in some doubt; see the notes after the results.", "values": {"is_altermagnet": false, "largest_spin_moment_within_a_sphere_μB": 3.67}, "structure": {"cell": {"a": 3.414, "b": 3.767, "c": 6.61, "alpha": 98.46, "beta": 90.56, "gamma": 116.89}, "sites": [["Ag", "1a", 0, 0, 0], ["Mn", "1f", 0.5, 0, 0.5], ["S", "2i", 0.1759, 0.3473, 0.7056]], "relaxed_in": "r²SCAN", "starting_structure": "a calculated one from the Alexandria database"}, "ground_state": {"method": "r²SCAN", "program": "dft", "energy_above_hull_meV_per_atom": 2, "magnetic_order": "antiferromagnetic"}, "notes_on_the_results": {"notes": ["In the calculated order, spins are opposed in all of the Mn–Mn pairs at 3.41 Å and in half at 3.77 Å. The real crystal's pattern can be another.", "It isn't an altermagnet, since a translation takes one spin's atoms to the other's, which makes the two spins' bands the same at every k-point. None of the orders that were searched is one.", "The remaining notes are on the crystal's structure and ground state.", "The crystal's relaxation began in space group C2/m with 4 atoms in the primitive cell, and didn't keep that symmetry.", "Against the structure on which the magnetic orders were first compared, the lowest one's relaxation strains the crystal by up to 9.6% and shifts atoms by up to 0.34 Å.", "Calculated moments can open a gap as narrow as this crystal's in one that is really a metal, as r²SCAN's do in TaSe₂, though a real gap may also be wider."]}}